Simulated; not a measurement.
{"formula": "Ca2Ir3AuGe4", "space_group": "P-4m2", "property": "plasma frequency and Fermi velocity", "method": {"name": "r²SCAN", "program": "The DFT code and BoltzTraP2 26.3.1", "known_error": "In our tests on 28 metals, its plasma frequencies missed the measured ones by 13% in the median and were mostly too high, most of all in the magnets Fe and FeSn, at 1.7 and 2.6 times the measured."}, "notes": ["BoltzTraP2 interpolated the bands from 276 irreducible k-points. The sums over the Fermi surface are at 300 K, without spin–orbit coupling. The plasma frequency is Drude's, unscreened. All electrons are taken to have one mean free path λ, which isn't calculated. Correlations that make electrons heavier are left out."], "values": {"plasma_frequency_eV": 3.88, "rms_fermi_velocity_1e5_m_per_s": 4.4, "resistivity_times_mean_free_path_1e-16_ohm_m2": 15.1, "lowest_plasma_frequency_eV": 2.44, "highest_plasma_frequency_eV": 4.43, "resistivity_times_mean_free_path_along_best_axis_1e-16_ohm_m2": 11.8, "resistivity_times_mean_free_path_along_worst_axis_1e-16_ohm_m2": 34.0}, "structure": {"cell": {"a": 4.241, "c": 10.288}, "sites": [["Ca", "2g", 0, 0.5, 0.2574], ["Ir", "1a", 0, 0, 0], ["Ir", "2g", 0, 0.5, 0.6254], ["Au", "1b", 0.5, 0.5, 0], ["Ge", "1c", 0.5, 0.5, 0.5], ["Ge", "1d", 0, 0, 0.5], ["Ge", "2g", 0, 0.5, 0.8604]], "relaxed_in": "r²SCAN", "starting_structure": "a calculated one from the Alexandria database"}, "ground_state": {"method": "r²SCAN", "program": "dft", "energy_above_hull_meV_per_atom": 109, "magnetic_order": "none"}, "notes_on_the_results": {"notes": ["The plasma frequency is 4.43 eV in the ab plane and 2.44 along c, with a root mean square of 3.88. On their own k-mesh, these sums have 0.55 states per eV and atom at the Fermi level.", "The resistivity times λ is 11.8 × 10⁻¹⁶ Ω m² in the ab plane and 34.0 along c, with a harmonic mean of 15.1."]}, "run_times": {"this_property": ["r²SCAN single point with band energies (10 atoms, 256 k-points, bands at 50 k-points): 54 s on 4 vCPUs (Intel Xeon).", "r²SCAN single point with band energies, 4 runs (10 atoms, 256 k-points): from 16 s (bands at 126 k-points) to 47 s (bands at 320 k-points) on 16 vCPUs, summing to 2.0 min.", "BoltzTraP2, band interpolation and Boltzmann transport, 3 runs (10 atoms, 9 bands): from 4 s (50 irreducible k-points) to 4 s (276 irreducible k-points) on 4 vCPUs (Intel Xeon), summing to 12 s.", "Together these used 37 vCPU-minutes."]}}